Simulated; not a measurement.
{"what": "Decomposition of Ni(PF3)4 in the gas", "formula": "NiP4F12", "about": "The first step by which one uncharged molecule falls into two, in the gas, which competes with atomic layer deposition. Routes of several steps, chains of radicals, reactions between molecules and those on surfaces weren't searched, and any of them can be far faster. The molecule is a precursor, a co-reactant or a possible by-product of a cycle that deposits a conductor, and may never have been made. Formulas show which atoms are joined, and no multiple bonds.", "method": {"program": "The DFT code, in Gaussian basis sets, with all electrons and scalar relativity (X2C), but for the values that are marked as in plane waves.", "search": "The learned potential OrbMol-v2 searched each species' shapes, conformers and spins. It also ranked the breaking of every bond outside a ring, and the usual eliminations, in which an atom or group moves through a ring of up to six to another that then leaves. It sought the saddles of up to six with low products. DFT followed the loss of each ligand from a metal, and what the potential found likeliest of the rest. Retro-ene steps, those that break two bonds of a ring, and most within one alkyl group weren't searched.", "structures": "The lowest few forms of each low spin, and the saddles, were relaxed in PBE0-D3(BJ), which also gave the harmonic vibrations. That used x2c-TZVPPall on C and H, and the energies' basis on other atoms.", "energies": "Single points on those structures, each with a search for lower electronic states, in x2c-TZVPPall (quadruple zeta from K on) with added diffuse functions, and with no counterpoise correction. Open shells are unrestricted, and so is a singlet where that lowers it. Each species has the spin that is lowest in ωB97M-V, which is the main method, and a saddle has the molecule's. ωB97M(2) is a double hybrid, which can fail badly for a partly filled d shell.", "CCSD(T)": "On restricted Hartree–Fock orbitals, in x2c-TZVPPall, plus MP2's change on going to x2c-QZVPPall with added diffuse functions. Hf to Hg instead have cc-pwCVTZ-PP and cc-pwCVQZ-PP, with core potentials. The valence is correlated, with any shells just under it. It isn't extrapolated to a complete basis.", "plane_waves": "Four functionals that are used on metals' surfaces are shown for comparison, and enter no rate. They are PAW single points on the same structures and spins, with 10 Å or more between periodic images, and cutoffs centred on 510 or 570 eV. RPBE has no dispersion, and optB88-vdW is close kin to rev-vdW-DF2, so their agreement shows little.", "thermal_terms": "An ideal gas of rigid rotors with unscaled harmonic vibrations, in one conformer. The entropy of modes under about 100 cm⁻¹ is damped by Grimme's formula. All the methods share these terms, and the spin–orbit shift.", "charges_and_bond_orders": "Intrinsic charges come from the DFT code's own form of intrinsic atomic orbitals, and bond orders are Wiberg–Mayer indices in similar orbitals.", "rates": "A channel with a saddle has transition-state theory's rate, with no tunnelling. One without is a rough ceiling, as no path was calculated: the equilibrium constant, times the rate at which its products would rejoin at every collision of hard spheres 5 Å across. That ceiling and kT/h cap every channel. A barrier to rejoining, a change of spin or the need to line up can make the real rate lower by powers of ten. Each is then slowed to 100 Pa of N2 by Lindemann and Hinshelwood's formula, with strong collisions and harmonic states. They're forward rates alone, and an error of 10 kJ/mol changes one 8-fold at 300 °C. The shared entropies' error can be tenfold too, and isn't in the spread."}, "check_against_measurements": "On 25 measured binding enthalpies of neutral ligands (mostly CO on transition metals, and amines and ethers on group 13), ωB97M-V is off by a mean of 13 kJ/mol (12%), and misses the marks that were set beforehand. Against 5 measured rates of silanes' and aluminium alkyls' eliminations at high pressure, the rates were off by a mean factor of 18.1 in ωB97M-V, 19.8 in PBE0-D3(BJ) and 86.0 in r²SCAN-D4. As free-energy barriers, in ωB97M-V, 8 differences between them of over 0.2 eV (0.68 on average) were 29% off, and 100% had the right sign. So ωB97M-V missed our pass mark (tenfold, with differences under 50% off and 85% right in sign). No transition metal's rate was checked, nor the slowing at low pressure.", "searched": {"starts_of_the_molecule": 20, "channels_ranked_by_the_learned_potential": 4, "saddles_sought": 0, "saddles_that_it_found": 0}, "channels": [{"reaction": "Ni(PF3)4 → Ni(PF3)3 + PF3", "how": "a ligand leaves the metal", "products_less_the_molecule": {"enthalpy_at_298_K_kJ_per_mol": {"ωB97M-V": 140.4, "PBE0-D3(BJ)": 149.8, "r²SCAN-D4": 173.4, "ωB97M(2)": 188.3, "CCSD(T)": 159.2}, "agreement": "They agree on its sign, and span 48 kJ/mol, or 34% of ωB97M-V's.", "the_same_in_plane_waves": {"rev-vdW-DF2": 135.3, "r²SCAN+rVV10": 176.8, "optB88-vdW": 133.2, "RPBE": 95.1}, "PBE0-D3(BJ)_entropy_at_298_K_and_1_bar_J_per_mol_K": 193}, "ceiling_on_the_forward_rate_at_300_°C": {"log10_per_s_in_100_Pa_of_N2": {"ωB97M-V": 6.3, "PBE0-D3(BJ)": 6.0, "r²SCAN-D4": 4.1, "ωB97M(2)": 2.8, "CCSD(T)": 5.4}, "in_ωB97M-V": {"at_high_pressure": {"log10_per_s": 7.2, "Arrhenius_energy_kJ_per_mol": 140, "log10_of_the_prefactor_per_s": 20.0}, "log10_of_the_share_of_10_Pa_of_this_reactant_that_this_step_alone_would_split_at_equilibrium": 0.0}}}], "these_channels_together": {"conditions": "10 Pa of the vapour in 100 Pa of N2. In ωB97M-V at 300 °C the fastest is Ni(PF3)4 → Ni(PF3)3 + PF3, which has only a ceiling. It's for single molecules, with no oligomer counted.", "fastest_of_them_at_300_°C": "the same in every method", "log10_of_the_ceiling_on_the_forward_rate_per_s": {"100 °C": {"ωB97M-V": 0.3, "PBE0-D3(BJ)": -1.0, "r²SCAN-D4": -4.4, "ωB97M(2)": -6.4, "CCSD(T)": -2.4}, "200 °C": {"ωB97M-V": 4.4, "PBE0-D3(BJ)": 3.4, "r²SCAN-D4": 0.8, "ωB97M(2)": -0.8, "CCSD(T)": 2.4}, "300 °C": {"ωB97M-V": 6.3, "PBE0-D3(BJ)": 6.0, "r²SCAN-D4": 4.1, "ωB97M(2)": 2.8, "CCSD(T)": 5.4}, "400 °C": {"ωB97M-V": 6.7, "PBE0-D3(BJ)": 6.6, "r²SCAN-D4": 6.1, "ωB97M(2)": 5.3, "CCSD(T)": 6.5}}, "spread_across_methods_in_powers_of_ten": {"100 °C": 6.7, "200 °C": 5.3, "300 °C": 3.5, "400 °C": 1.4}, "°C_at_which_the_ceiling_on_the_forward_rate_reaches_0.01_per_s": {"ωB97M-V": 60, "PBE0-D3(BJ)": 85, "r²SCAN-D4": 140, "ωB97M(2)": 175, "CCSD(T)": 105}, "°C_at_which_Ni(PF3)4 → Ni(PF3)3 + PF3_alone_would_split_1%_of_10_Pa_of_its_reactant_at_equilibrium": {"ωB97M-V": 130, "PBE0-D3(BJ)": 155, "r²SCAN-D4": 220, "ωB97M(2)": 265, "CCSD(T)": 180}}, "species": [{"species": "Ni(PF3)4", "spin_in_ωB97M-V": "singlet", "in_PBE0-D3(BJ)": {"ligands": [{"ligand": "PF3", "count": 4, "distances_Å": {"Ni–P": [2.08]}, "summed_bond_order": 0.51, "intrinsic_charge_e": -0.05}], "centre's_charge_e": {"intrinsic": 0.18, "Bader": -0.1}, "dipole_moment_D": 0.0, "highest_filled_level_eV": -8.18, "orbital_gap_eV": 7.06, "zero_point_energy_kJ_per_mol": 112.4, "entropy_at_298_K_J_per_mol_K": 624, "atoms_Å": "Ni 0.000 0.000 0.000; F 1.435 1.942 -2.029; P 1.636 0.750 -1.042; F 2.431 -0.190 -2.000; F 2.848 1.328 -0.249; F 2.063 -0.593 2.311; P 0.553 -0.411 1.963; F 0.192 0.606 3.090; F 0.014 -1.701 2.655; F -2.697 1.265 -1.034; P -1.531 1.408 -0.007; F -2.396 1.604 1.277; F -1.193 2.908 -0.270; F -0.285 -2.025 -2.402; P -0.661 -1.748 -0.914; F -0.237 -3.129 -0.324; F -2.193 -2.021 -1.023"}}, {"species": "Ni(PF3)3", "spin_in_ωB97M-V": "singlet", "in_PBE0-D3(BJ)": {"ligands": [{"ligand": "PF3", "count": 3, "distances_Å": {"Ni–P": [2.07]}, "summed_bond_order": 0.59, "intrinsic_charge_e": -0.02}], "centre's_charge_e": {"intrinsic": 0.05, "Bader": 0.02}, "atoms_Å": "Ni 0.000 0.000 0.000; F -2.007 -2.425 -0.250; P -0.837 -1.648 -0.932; F 0.127 -2.844 -1.202; F -1.479 -1.559 -2.355; F 1.273 -1.215 2.570; P 0.306 -0.108 2.046; F -0.924 -0.392 2.964; F 0.896 1.083 2.870; F -0.587 2.364 -1.958; P 0.533 1.645 -1.143; F 1.179 2.926 -0.521; F 1.575 1.429 -2.284"}}, {"species": "PF3", "spin_in_ωB97M-V": "singlet", "in_PBE0-D3(BJ)": {"bond_lengths_Å": {"P–F": [1.57]}, "atoms_Å": "F 0.000 0.000 0.000; P -0.505 -0.450 -1.419; F -0.763 -1.964 -1.078; F -1.989 0.050 -1.281"}}], "relaxed_again_in_plane_waves": {"method": "From the same search, relaxed in rev-vdW-DF2 with the spin held, and with vibrations by finite differences. Its entropy is harmonic, at 1 bar, with softer modes raised to 50 cm⁻¹.", "species": [{"species": "Ni(PF3)4", "in_rev-vdW-DF2": {"spin": "singlet", "entropy_at_298_K_J_per_mol_K": 645, "wavenumbers_cm⁻¹_(imaginary_as_negative)": "-13 -13 -10 10 46 46 60 60 61 154 154 155 190 203 204 204 206 206 315 315 316 338 338 338 354 354 361 361 362 484 484 484 498 804 804 804 819 820 820 842 842 844 846 846 900"}}]}, "run_times": ["search over shapes, conformers and spins, with the learned potential OrbMol-v2, 3 runs (4 to 17 atoms): 14 to 62 s each on 4 vCPUs (AMD EPYC, Intel Xeon).", "rev-vdW-DF2 relaxations and vibrations in plane waves, in the DFT code (17 atoms): 1,050 s on 16 vCPUs (AMD EPYC).", "single points in four functionals in plane waves, in the DFT code, 2 runs (17 atoms): 71 to 78 s each on 16 vCPUs (AMD EPYC).", "PBE0-D3(BJ) relaxations and vibrations, in the DFT code (17 atoms): 580 s on 16 vCPUs (AMD EPYC).", "single points in four functionals, with PBE0's charges and bond orders, in the DFT code (17 atoms): 100 s on 16 vCPUs (AMD EPYC).", "survey of the ways to fall apart, with the learned potential OrbMol-v2 (17 atoms): 62 s on 4 vCPUs (AMD EPYC).", "CCSD(T) in a triple-zeta basis, and MP2 in a quadruple-zeta one, in the DFT code, 2 runs (13 to 17 atoms): 44 to 55 s each on one H200.", "PBE0-D3(BJ) relaxations and vibrations, in the DFT code (13 atoms): 584 s on 8 vCPUs (AMD EPYC).", "single points in four functionals, with PBE0's charges and bond orders, in the DFT code (13 atoms): 101 s on 8 vCPUs (AMD EPYC).", "single points in four functionals in plane waves, in the DFT code, 2 runs (4 to 13 atoms): 48 to 158 s each on 8 vCPUs (AMD EPYC).", "PBE0-D3(BJ) relaxations and vibrations, in the DFT code (4 atoms): 19 s on 4 vCPUs (AMD EPYC).", "single points in four functionals, with PBE0's charges and bond orders, in the DFT code (4 atoms): 13 s on 4 vCPUs (AMD EPYC).", "CCSD(T) in a triple-zeta basis, and MP2 in a quadruple-zeta one, in the DFT code (4 atoms): 8 s on 4 vCPUs (AMD EPYC)."]}